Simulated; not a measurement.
{"material": "I4/mmm TiAl₃(001) on P-6m2 ZrTe(10-10)", "family": "joints between two conductors", "design": {"substrate": "ZrTe", "film": "TiAl3", "fit": 1}, "method": "One abrupt interface between two stoichiometric slabs in vacuum, at 0 K, with the film strained to the substrate. Indices are on the axes of each space group's standard setting. Each crystal was relaxed beforehand in r²SCAN+rVV10 in VASP. The learned potential PET-MAD ranked its faces and endings, and with D3 chose the arrangement, and but for magnetic metals and some other magnets set the film's thinning and inner displacements and each slab's far face, which DFT holds as they are. r²SCAN+rVV10 in our DFT code (PAW, 480 eV, dipole correction) relaxed up to 6 Å on each side of the interface, and the same atoms of each slab alone, for up to three pairs of endings. The values are those of the pair with the highest work of separation less the cost of its two cuts, which is the potential's less what the bare slabs gain in DFT.", "check_against_measurements": {"summary": "The works were compared with published values for 30 pairs. The 6 pairs of solid elements, whose values rest on estimated surface energies, were 0.27 J/m² off (root mean square), but the 24 of a metal on a carbide, nitride or boride, mostly measured as liquid drops and then raised by 28% (the median by which the solid metals' calculated surface energies exceed their liquids' measured surface tensions), were 1.3 J/m² too high on average, and their differences hardly beat predicting none (1.15 against 1.26 J/m²). The work functions of 41 faces, nearly all of elements, were 0.31 eV off, and 0.11 eV too low on average. Works between other compounds, and the distance, are unchecked. About a fifth of the library was added after this comparison: most of its magnets, ordered alloys and semimetals, every crystal of over 24 atoms, and those with Pr, Nd or a noble gas.", "properties": {"work of separation": {"bar": "missed, with an error in a change of 1.18 J/m², against a bar of 0.45 and 1.44 for predicting no change", "least_change_taken_as_resolved": "1.45 J/m²"}, "contact potential": {"bar": "missed, with an error in a change of 0.41 eV, against a bar of 0.30 and 0.82 for predicting no change", "least_change_taken_as_resolved": "0.45 eV"}}}, "warnings": ["Nothing tests how far the two crystals would react in time, or whether this interface could be grown. Other faces, endings or oxygen contents can give very different values."], "substrate": {"formula": "ZrTe", "space_group": "P-6m2", "lattice_lengths_A": [3.785, 3.785, 3.873], "face": "(10-10)", "cells_in_the_ending": 1, "outer_planes_before_relaxing": "Te, Zr at 1.1 Å", "on_the_relaxed_bare_face": "each element's outermost atom lies at a depth of 0.0 Å for Te and 1.2 Å for Zr", "bare_work_function_eV": 4.64}, "film": {"formula": "TiAl3", "space_group": "I4/mmm", "lattice_lengths_A": [3.816, 3.816, 8.548], "face": "(001)", "cells_in_the_ending": 1, "outer_planes_before_relaxing": "TiAl, Al₂ at 2.1 Å", "on_the_relaxed_bare_face": "each element's outermost atom lies at a depth of 0.0 Å for Al and 0.1 Å for Ti", "note": "The lattice lengths are the unstrained crystal's, and the bare levels the strained film's.", "bare_work_function_eV": 4.34}, "fit": "1 cell of TiAl₃(001) on 1 of ZrTe(10-10), with [010] along [1-210], in 14.7 Å² and 20 atoms; the film is strained by +1.5% and −0.8% in the plane and −0.1% along its normal", "values": {"work_of_separation_J_per_m2": 2.0, "shortest_distance_across_A": 2.85, "contact_potential_eV": -0.31}, "standard_errors": {}, "definitions": {"work_of_separation_J_per_m2": "The energy to part the interface into two relaxed slabs, with the film still strained.", "shortest_distance_across_A": "The shortest distance between an atom of the substrate and one of the film.", "contact_potential_eV": "The film's work function less the substrate's, on the bare faces that join."}, "search": ["the learned potential PET-MAD, with D3's dispersion, relaxed 32 placings of 2 pairs of endings, and has a work of separation of 1.94 J/m² for this one", "ZrTe ends, before relaxing and in one cell of its face, in Te, Zr at 1.1 Å", "TiAl₃ ends, before relaxing and in one cell of its face, in TiAl, Al₂ at 2.1 Å"], "other_endings": ["in the same DFT with TiAl₃ ending in Al₂, TiAl at 2.1 Å, which ranks 1.15 J/m² behind: contact potential −0.40 eV and work of separation 0.88 J/m², with a bare work function of 4.24 eV for TiAl₃ and Al–Te nearest across (its joined cell's furthest atom, of Al, moved 0.18 Å)"], "bonding": "shortest distance across 2.85 Å (Ti–Te, the film's atom first); contacts within 1.17 times their covalent radii and 0.7 Å of both atoms' shortest: Ti–Te 13.6 per nm² at 2.85 Å", "structure": {"cell_A": [[3.785, 0.0, 0.0], [0.0, 3.873, 0.0], [0.0, 0.0, 38.4]], "symbols": "Zr Te Zr Te Zr Te Zr Te Al Al Ti Al Al Al Ti Al Al Al Ti Al", "substrate_atoms": 8, "positions_from_the_learned_potential_A": [[1.88, 0.0, 7.53], [3.78, 1.94, 8.28], [3.78, 3.87, 10.49], [1.89, 1.94, 11.61], [1.89, 0.0, 13.79], [0.0, 1.94, 14.86], [0.0, 0.0, 17.03], [1.89, 1.94, 18.15], [1.89, 1.94, 30.87], [3.78, 0.01, 30.87], [1.89, 0.0, 28.84], [3.78, 1.94, 28.77], [3.78, 0.0, 26.7], [1.89, 1.94, 26.69], [3.78, 1.94, 24.56], [1.89, 0.0, 24.6], [1.89, 1.94, 22.48], [3.78, 0.0, 22.45], [1.89, 0.0, 20.24], [3.78, 1.94, 20.52]], "relaxed_positions_A": [[1.88, 0.0, 7.53], [3.78, 1.94, 8.28], [3.78, 3.87, 10.49], [1.89, 1.94, 11.61], [1.89, 0.0, 13.78], [-0.0, 1.94, 14.87], [-0.0, 0.0, 17.06], [1.89, 1.94, 18.14], [1.89, 1.94, 30.86], [3.78, 0.01, 30.87], [1.89, 0.0, 28.83], [3.78, 1.94, 28.77], [3.78, 0.0, 26.69], [1.89, 1.94, 26.68], [3.78, 1.94, 24.56], [1.89, 0.0, 24.59], [1.89, 1.94, 22.47], [3.78, 0.0, 22.46], [1.89, 0.0, 20.24], [3.78, 1.94, 20.52]], "largest_force_eV_per_A": 0.013}, "run_times": ["structure search with the learned potential PET-MAD and D3 (20 atoms): 108 s on 16 vCPUs (AMD EPYC).", "r²SCAN+rVV10 relaxation of a slab in our DFT code, 5 runs (8 to 20 atoms): 20 to 72 s each on 16 vCPUs (AMD EPYC, Intel Xeon).", "r²SCAN+rVV10 single point of a slab in our DFT code, 5 runs (8 to 20 atoms): 9 to 34 s each on 16 vCPUs (Intel Xeon)."]}